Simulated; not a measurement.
{"material": "amorphous W₅₇Si₃₁Nb₁₂", "nominal_atomic_percent": {"Nb": 12.0, "Si": 31.0, "W": 57.0}, "how_its_cells_were_made": "The learned potential PET-MAD-S 1.6 cooled 6 melts of about 100 atoms (starting temperature 3000 to 3500 K) at 33 to 38 K/ps, with its pressure corrected to DFT's, to 45% of their starting temperature, and then to 300 K in a few ps. VASP, in r²SCAN at one k-point, without spin, then relaxed each glass's atoms and volume at 0 K. So fast a quench leaves more disorder than a real glass has, and the composition may really crystallise or unmix.", "cell": "Number 2 of 6. One cell's values scatter about the glass's.", "atoms_in_the_cell": {"Nb": 12, "Si": 31, "W": 57}, "structure": {"method": "A learned potential's quench, relaxed in r²SCAN by VASP.", "cubic_cell_side_angstrom": 11.548, "positions_angstrom": {"Nb": [[1.28, 7.83, 7.6], [1.84, 3.82, 3.52], [5.29, 8.75, 1.47], [1.33, 10.03, 10.22], [0.43, 3.11, 8.62], [6.47, 0.3, 5.54], [4.39, 5.99, 3.52], [11.0, 5.72, 5.1], [8.37, 3.85, 1.99], [6.07, 8.9, 4.34], [10.87, 8.19, 2.96], [11.05, 9.71, 5.89]], "Si": [[2.04, 5.32, 8.45], [10.82, 9.5, 8.7], [9.25, 6.15, 3.3], [0.87, 3.63, 6.03], [1.26, 7.95, 5.05], [0.16, 10.74, 1.0], [8.88, 4.07, 4.71], [10.19, 1.99, 9.96], [6.49, 6.44, 5.07], [5.12, 0.16, 0.86], [7.49, 7.82, 0.1], [1.91, 1.1, 8.6], [6.23, 0.79, 10.37], [5.21, 6.32, 0.48], [3.93, 3.76, 4.8], [4.15, 6.85, 8.25], [10.74, 0.35, 4.35], [5.61, 4.27, 2.01], [5.26, 9.82, 6.55], [1.02, 3.17, 0.87], [0.39, 7.1, 0.74], [6.59, 5.4, 8.65], [5.07, 2.29, 6.25], [3.2, 7.01, 1.33], [1.44, 10.47, 7.57], [2.59, 11.28, 0.73], [9.73, 7.67, 7.38], [3.96, 9.6, 10.89], [9.08, 0.6, 6.28], [7.73, 1.28, 1.52], [8.55, 10.31, 4.39]], "W": [[1.0, 1.11, 2.63], [8.63, 7.83, 5.07], [5.75, 7.94, 9.97], [8.36, 5.54, 6.68], [5.73, 2.8, 8.84], [3.28, 8.44, 3.51], [11.23, 4.97, 2.01], [1.06, 1.04, 6.04], [10.01, 8.84, 0.11], [8.41, 9.14, 9.4], [6.62, 7.75, 7.41], [6.03, 10.58, 8.75], [7.46, 10.49, 0.01], [3.79, 0.53, 10.15], [4.38, 5.0, 9.9], [9.92, 11.29, 10.79], [10.15, 4.3, 10.96], [9.51, 11.03, 2.11], [0.88, 1.17, 10.96], [1.11, 5.15, 10.77], [10.98, 0.35, 8.2], [6.45, 3.96, 4.41], [7.06, 4.94, 11.14], [5.54, 1.85, 2.98], [8.54, 1.63, 3.96], [2.35, 5.63, 5.89], [7.98, 2.35, 10.95], [3.15, 4.62, 1.11], [11.24, 7.25, 9.83], [5.12, 4.96, 6.69], [10.92, 2.84, 3.88], [4.09, 7.65, 5.94], [3.24, 1.35, 4.52], [3.2, 1.97, 1.45], [8.27, 8.73, 2.33], [10.28, 2.02, 1.13], [8.14, 9.88, 6.86], [0.97, 10.27, 3.52], [3.91, 10.92, 2.95], [7.45, 2.75, 6.66], [8.64, 3.8, 8.83], [3.56, 9.32, 8.43], [2.83, 10.15, 5.53], [5.29, 2.79, 0.1], [8.13, 0.79, 8.65], [6.94, 6.39, 2.43], [10.07, 2.89, 6.61], [8.69, 6.53, 9.56], [1.49, 6.54, 3.05], [3.07, 3.17, 7.42], [2.61, 7.31, 10.31], [10.91, 5.41, 7.97], [1.99, 9.01, 1.23], [6.68, 11.0, 2.74], [3.84, 0.33, 7.29], [2.73, 3.04, 10.21], [9.34, 6.35, 0.81]]}}, "density": {"method": "The volume that VASP's r²SCAN gave after the learned potential's quench.", "known_error": "Against 31 measured amorphous metals it was 3% high on average, and its root-mean-square error in a change was 9%.", "g_per_cm3": 13.4}, "resistivity": {"method": "Calculated by the Kubo–Greenwood formula, in r²SCAN without spin, by our plane-wave PAW DFT code, at 500 eV on a shifted 3×3×3 mesh. The formula's delta function is broadened to a half-width of 0.1 eV at 1/e of its height. The conductivity is averaged over the axes. The structure is VASP's relaxed one, with no thermal motion, so the temperature enters only by the Fermi function. Spin–orbit coupling, localisation beyond the cell, and a real sample's impurities, voids and surfaces are left out.", "known_error": "It narrowly missed our bar on 93 measured amorphous metals with under 40% of Mn, Fe and Co. It was about 10% low on average, and the root-mean-square error of the logarithm was 26% (32% among films), against 53% for one constant. By a split made afterwards, the 71 that are based on transition metals give 21% against 28%, with 83% of clearly different pairs in the right order, where our bar is 85%. All ten that measure over 300 µΩ cm came out at 0.4 to 0.7 of that. Only one of the 93 held nitrogen, and none was a boride or phosphide of an early transition metal.", "at_300_k_microohm_cm": 186.0, "at_other_broadenings_microohm_cm": {"0.05 eV": 172.0, "0.2 eV": 179.0, "0.4 eV": 167.0}, "notes_on_the_results": {"cautions": ["Among the checked alloys that were calculated at 100 to 200 µΩ cm, one constant did as well as this method (22%), so a small difference from another such alloy may not be real."]}}, "density_of_states": {"method": "Our sums over the same levels, in r²SCAN without spin, by our plane-wave PAW DFT code, each broadened by exp(−x²/s²) with s = 0.15 eV, and counting both spins.", "known_error": "It wasn't checked against measurements. A measured Sommerfeld coefficient is larger than the bare one, by the electrons' coupling to vibrations and spins.", "at_the_fermi_level_per_ev_and_atom": 0.5}, "run_times": ["r²SCAN ground state and Kubo–Greenwood sums in our DFT code (100 atoms): 165 s on 16 vCPUs (AMD EPYC)."]}